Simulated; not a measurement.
{"formula": "CaAs2", "space_group": "Pnma", "property": "electric field gradients and quadrupole couplings", "method": {"name": "r²SCAN", "program": "dft", "known_error": "In our tests on 74 crystals, 83 quadrupole couplings of various elements lay typically 10% from the measured ones, and within 25% four times in five, though small ones can be far off."}, "notes": ["The gradients are for atoms at rest. Vzz is the tensor's principal value of largest size. A coupling is the size of eQVzz/h, for the isotope's tabulated quadrupole moment Q (Stone, IAEA, INDC(NDS)-0833, 2021). A site's number counts its element's sites in the structure's order."], "caution": "Some of these results are doubtful; see the notes after them.", "values": {"sites": {"Ca": {"Vzz_1e21_V_per_m2": 1.02, "asymmetry": 0.42, "isotope": "43Ca", "quadrupole_coupling_size_MHz": 1.0, "highest_NQR_line_MHz": 0.211}, "As1": {"Vzz_1e21_V_per_m2": -33.4, "asymmetry": 0.25, "Vzz_axis": "at 89° to its shortest bond (to As)", "isotope": "75As", "quadrupole_coupling_size_MHz": 251, "highest_NQR_line_MHz": 127}, "As2": {"Vzz_1e21_V_per_m2": -29.7, "asymmetry": 0.31, "Vzz_axis": "at 88° to its shortest bond (to As)", "isotope": "75As", "quadrupole_coupling_size_MHz": 223, "highest_NQR_line_MHz": 113}}}, "structure": {"cell": {"a": 6.981, "b": 3.752, "c": 10.6}, "sites": [["Ca", "4c", 0.194, 0.25, 0.1219], ["As", "4c", 0.1407, 0.25, 0.4124], ["As", "4c", 0.1571, 0.25, 0.8293]], "relaxed_in": "r²SCAN", "starting_structure": "a calculated one from the Alexandria database"}, "ground_state": {"method": "r²SCAN", "program": "dft", "energy_above_hull_meV_per_atom": 21, "magnetic_order": "none"}, "notes_on_the_results": {"notes": ["By Löwdin's projections, As1's p orbital along the axis of Vzz holds 1.54 electrons, and the two across it 0.98 each on average; As2's p orbital along the axis of Vzz holds 1.55 electrons, and the two across it 1.05 each on average. These counts move charge from anions to cations, so they compare only between sites with like neighbours, and to about 0.03 electron. In our tests such counts followed large changes of a gradient, but not always those of about 10%.", "At Ca, a coarser mesh of k-points may change the gradient by up to a quarter, or by 0.04 × 10²¹ V/m² where it is small.", "The remaining notes are on the crystal's structure and ground state.", "The ground state's bands, in r²SCAN, touch or overlap only slightly, and that functional can close a real gap."]}, "run_times": {"this_property": ["r²SCAN single point with electric field gradients, 2 runs (12 atoms): 12 s (336 k-points) and 18 s (700 k-points) on 16 vCPUs (AMD EPYC).", "r²SCAN single point (12 atoms, 336 k-points): 15 s on 16 vCPUs (AMD EPYC).", "Together these used 12 vCPU-minutes."]}}